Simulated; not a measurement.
{"formula": "LaFeSi", "space_group": "Pnma", "property": "altermagnetism and spin splitting", "method": {"name": "r²SCAN", "program": "dft", "known_error": "Its classing of a given order agreed with a second analysis for all 137 antiferromagnets in our tests, so it is as sure as the calculated order and structure."}, "notes": ["In the calculated order, spins are opposed in half of the Fe–Fe pairs at 3.31 Å and in half at 4.41 Å. The real crystal's pattern can be another.", "The remaining notes are on the crystal's structure and ground state.", "r²SCAN puts the magnetic metals Cr, Fe and Co too low in energy beside many of their compounds, so one that has been made can seem unstable, most of all where that element is among its competing phases.", "r²SCAN can give a metal moments that are too large, or that the real one lacks, and can choose the wrong order."], "caution": "The crystal's structure or ground state is in some doubt; see the notes after the results.", "structure": {"cell": {"a": 7.548, "b": 4.495, "c": 6.92}, "sites": [["La", "4c", 0.0228, 0.25, 0.1785], ["Fe", "4c", 0.3533, 0.25, 0.9271], ["Si", "4c", 0.1836, 0.25, 0.6079]], "relaxed_in": "r²SCAN", "starting_structure": "a guess, made by putting other elements into a known structure and scaling its cell"}, "values": {"is_altermagnet": false, "largest_spin_moment_within_a_sphere_μB": 2.56, "best_other_order_less_best_altermagnet_meV_per_magnetic_atom": -34}, "ground_state": {"method": "r²SCAN", "program": "dft", "energy_above_hull_meV_per_atom": 152, "magnetic_order": "antiferromagnetic"}, "notes_on_the_results": {"notes": ["It isn't an altermagnet, since a translation takes one spin's atoms to the other's, which makes the two spins' bands the same at every k-point. Of the orders that were searched, the best altermagnet lies 34 meV per Fe higher. That compares the best order of each sort on the structure and k-points of the search's rougher runs, and so leaves out what each gains by relaxing.", "The remaining notes are on the crystal's structure and ground state.", "Another structure of this formula, one from the Materials Project in space group P4/nmm, lies 87 meV per atom below the crystal.", "In its magnetic order, a distortion shifts atoms by up to 0.01 Å, which is averaged out in the structure that is given."]}}